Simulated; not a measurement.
{"material": "amorphous Hf₈₅Al₁₅ oxide", "family": "amorphous high-κ oxides", "design": {"base": "Hf", "second": "Al", "second_percent": 15, "third": null, "third_percent": 0, "fourth": null, "fourth_percent": 0, "nitrogen": 0}, "nominal_atomic_percent": {"Al": 5.13, "Hf": 29.06, "O": 65.81}, "method": "One cell of this glass, which learned potentials quenched from the melt and DFT then relaxed. One cell's values scatter about the glass's. Springs kept the hot anions from pairing. So fast a quench leaves more disorder than a real glass has, and the composition may really crystallise or unmix. VASP then calculated the cells in r²SCAN+rVV10 at one k-point, without spin. A cell counts as relaxed if no force is over 0.15 eV/Å. A learned potential proposes how the ions follow a strain or a field, and directions in which it slides are pinned. That can leave one cell's modulus a fifth too high. The moduli are Voigt's averages, an upper bound. Neighbours are counted within 1.32 times the cation's usual distance to its three nearest anions, and their means are over the cations. The mean bond length averages each kind of bond's median. The formation energy is from the elements' crystals and molecules, whose runs had their own cutoff and k-meshes, with no correction. The electrons' responses are plain r²SCAN's. The spectrum is of independent electrons on a finer mesh, with the empty bands raised by HSE06's shift. Tauc's line is fitted where α is 30,000 to 200,000 per cm, and no gap is given where it ends well below the cells' lowest transitions. The index is at 633 nm, from ε∞ in a finite field, with that spectrum's dispersion.", "check_against_measurements": {"summary": "Against measurements on dense films and bulk glasses of oxides and oxynitrides, this method's mean error, and its root-mean-square error in a change, were: density 1% low and 5% (45 cases); Young's modulus 18% low and 21% (29 cases); index 1% high and 3% (34 cases); dielectric constant κ 3% low and 37% (76 cases); Tauc gap 13% low and 23% (31 cases, and 1 with no value). Over amorphous materials of all sorts, they were 1% high and 2% for 50 bond lengths, and 1% high and 13% for 53 coordination numbers. No formation energy or thermal conductivity was compared.", "properties": {"density": {"bar": "met", "least_change_taken_as_resolved": "12%"}, "Young's modulus": {"bar": "missed, with an error in a change of 21% (23% among films), against a bar of 11% and 64% for predicting no change", "least_change_taken_as_resolved": "26%"}, "refractive index": {"bar": "missed, with an error in a change of 4.1% among films, against a bar of 3.5% and 19% for predicting no change", "least_change_taken_as_resolved": "7%"}, "dielectric constant κ": {"bar": "missed, with an error in a change of 37% (45% among films), against a bar of 15% and 90% for predicting no change", "least_change_taken_as_resolved": "57%"}, "Tauc gap": {"bar": "missed, with an error in a change of 23%, against a bar of 9% and 39% for predicting no change", "least_change_taken_as_resolved": "26%"}, "mean bond length": {"bar": "missed, with an error in a change of 2.7% among films, against a bar of 2% and 22% for predicting no change", "least_change_taken_as_resolved": "4%"}, "mean coordination number": {"bar": "missed, with an error in a change of 13% (15% among films), against a bar of 10% and 69% for predicting no change", "least_change_taken_as_resolved": "17%"}}}, "atoms_in_the_cell": {"Al": 6, "Hf": 29, "O": 67}, "density_g_per_cm3": 8.546, "youngs_modulus_gpa": 149.093, "mean_coordination": 6.0, "mean_bond_length_angstrom": 2.057, "formation_energy_ev_per_atom": -3.649, "bulk_modulus_gpa": 137.066, "shear_modulus_gpa": 56.53, "failures": [], "structure_from_the_learned_potential": {"cubic_cell_side_angstrom": 10.779, "positions_angstrom": {"Al": [[8.571, 8.408, 5.942], [7.749, 5.881, 4.3], [5.709, 10.207, 4.766], [3.139, 10.074, 1.271], [5.942, 7.746, 5.829], [3.508, 5.568, 6.19]], "Hf": [[3.242, 4.146, 2.881], [9.323, 3.909, 6.608], [7.289, 6.422, 8.782], [0.196, 9.915, 0.541], [5.802, 1.755, 1.88], [7.196, 2.354, 4.65], [2.04, 3.874, 8.199], [5.157, 7.49, 2.757], [8.124, 9.823, 3.001], [8.782, 7.057, 1.099], [9.202, 2.063, 1.915], [1.347, 6.912, 10.33], [1.334, 1.448, 3.088], [10.191, 4.714, 3.305], [5.944, 3.433, 8.053], [5.755, 0.238, 7.719], [2.598, 9.714, 4.769], [4.295, 5.832, 10.328], [3.095, 2.158, 0.105], [0.339, 6.767, 5.609], [9.832, 0.353, 5.511], [2.43, 0.701, 7.508], [1.643, 6.951, 2.588], [7.793, 1.028, 10.066], [3.783, 8.419, 7.872], [10.236, 9.591, 8.216], [6.103, 8.722, 0.024], [4.078, 2.648, 5.607], [10.002, 4.145, 10.153]], "O": [[3.896, 10.324, 8.598], [9.918, 3.962, 1.411], [1.802, 7.877, 4.51], [7.056, 8.938, 4.829], [10.733, 6.569, 0.981], [10.556, 3.581, 8.148], [4.492, 8.938, 4.227], [6.15, 6.581, 4.379], [1.7, 8.57, 1.262], [2.719, 2.537, 3.984], [0.94, 5.098, 9.617], [4.45, 6.99, 6.498], [2.597, 10.545, 2.904], [8.63, 0.875, 3.876], [7.125, 1.744, 8.258], [7.467, 2.793, 2.616], [5.883, 5.065, 9.271], [3.638, 0.493, 5.707], [8.892, 2.082, 6.094], [1.946, 0.151, 0.228], [9.531, 10.444, 9.891], [8.881, 6.749, 5.303], [3.804, 4.566, 4.805], [6.351, 0.73, 5.788], [4.291, 0.706, 0.926], [1.399, 4.9, 2.869], [0.938, 0.272, 4.78], [3.964, 4.292, 7.341], [0.587, 8.637, 9.608], [1.847, 5.818, 6.729], [8.7, 5.608, 10.158], [8.707, 10.012, 6.928], [7.833, 4.65, 7.746], [8.225, 4.22, 4.705], [7.262, 7.486, 7.074], [10.673, 4.771, 5.4], [10.485, 2.653, 3.509], [2.058, 1.999, 9.096], [9.305, 2.279, 10.536], [5.527, 6.497, 0.987], [6.065, 3.386, 6.096], [7.867, 0.442, 1.3], [10.699, 6.694, 3.599], [6.203, 0.03, 3.156], [3.011, 6.995, 9.13], [9.52, 8.878, 1.665], [4.563, 1.867, 7.735], [7.039, 8.335, 1.931], [6.49, 10.25, 9.544], [3.578, 6.374, 3.073], [7.853, 7.868, 10.192], [0.391, 0.293, 7.361], [1.887, 2.675, 1.515], [2.306, 9.283, 6.837], [9.479, 9.353, 4.569], [10.227, 7.943, 6.999], [4.425, 3.332, 1.463], [3.404, 4.001, 9.842], [4.444, 8.859, 1.248], [10.613, 0.572, 1.903], [6.392, 2.24, 10.757], [8.391, 5.852, 2.649], [2.686, 6.104, 0.802], [5.347, 9.272, 6.704], [5.409, 7.596, 9.291], [2.184, 2.533, 6.622], [5.28, 2.4, 3.877]]}}, "structure_relaxed_by_dft": {"cubic_cell_side_angstrom": 10.759, "positions_angstrom": {"Al": [[8.551, 8.386, 5.942], [7.723, 5.859, 4.302], [5.679, 10.195, 4.759], [3.136, 10.051, 1.263], [5.927, 7.736, 5.813], [3.501, 5.559, 6.168]], "Hf": [[3.234, 4.15, 2.856], [9.296, 3.903, 6.607], [7.268, 6.412, 8.77], [0.192, 9.893, 0.541], [5.796, 1.768, 1.868], [7.187, 2.34, 4.637], [2.031, 3.872, 8.176], [5.164, 7.479, 2.751], [8.115, 9.808, 3.007], [8.756, 7.039, 1.101], [9.187, 2.06, 1.903], [1.356, 6.908, 10.325], [1.33, 1.455, 3.091], [10.164, 4.705, 3.316], [5.916, 3.422, 8.056], [5.752, 0.238, 7.698], [2.589, 9.692, 4.757], [4.291, 5.809, 10.322], [3.097, 2.141, 0.089], [0.328, 6.762, 5.6], [9.82, 0.353, 5.517], [2.434, 0.7, 7.492], [1.635, 6.931, 2.59], [7.778, 1.034, 10.033], [3.778, 8.396, 7.862], [10.187, 9.576, 8.213], [6.097, 8.716, 0.021], [4.081, 2.646, 5.586], [9.998, 4.16, 10.16]], "O": [[3.894, 10.301, 8.583], [9.914, 3.955, 1.419], [1.806, 7.854, 4.507], [7.043, 8.929, 4.813], [10.706, 6.537, 0.98], [10.538, 3.59, 8.138], [4.479, 8.918, 4.21], [6.134, 6.568, 4.381], [1.699, 8.53, 1.236], [2.729, 2.527, 3.962], [0.956, 5.094, 9.605], [4.441, 6.98, 6.488], [2.564, 10.508, 2.886], [8.633, 0.871, 3.86], [7.117, 1.741, 8.229], [7.46, 2.795, 2.608], [5.873, 5.056, 9.265], [3.652, 0.481, 5.686], [8.885, 2.073, 6.087], [1.951, 0.146, 0.214], [9.514, 10.452, 9.889], [8.864, 6.726, 5.295], [3.8, 4.56, 4.786], [6.344, 0.732, 5.773], [4.292, 0.694, 0.938], [1.391, 4.89, 2.883], [0.947, 0.278, 4.782], [3.965, 4.288, 7.32], [0.559, 8.614, 9.592], [1.844, 5.809, 6.717], [8.673, 5.6, 10.151], [8.667, 9.992, 6.923], [7.809, 4.653, 7.737], [8.21, 4.204, 4.701], [7.246, 7.481, 7.059], [10.653, 4.764, 5.406], [10.466, 2.644, 3.51], [2.045, 1.988, 9.07], [9.265, 2.305, 10.51], [5.545, 6.493, 0.978], [6.062, 3.369, 6.09], [7.834, 0.454, 1.288], [10.669, 6.684, 3.591], [6.195, 0.044, 3.156], [3.007, 6.975, 9.126], [9.511, 8.865, 1.669], [4.546, 1.859, 7.72], [7.033, 8.321, 1.933], [6.492, 10.227, 9.514], [3.58, 6.368, 3.062], [7.846, 7.866, 10.174], [0.379, 0.282, 7.349], [1.895, 2.673, 1.505], [2.302, 9.273, 6.821], [9.476, 9.324, 4.576], [10.19, 7.917, 7.007], [4.424, 3.337, 1.44], [3.409, 3.975, 9.806], [4.433, 8.834, 1.241], [10.6, 0.583, 1.885], [6.346, 2.239, 10.699], [8.366, 5.84, 2.655], [2.683, 6.054, 0.815], [5.332, 9.257, 6.682], [5.396, 7.585, 9.273], [2.187, 2.525, 6.6], [5.274, 2.4, 3.857]]}}, "run_times": ["melt and quench on the learned potential PET-MAD-S 1.6, 2 runs (102 atoms): 5,685 to 7,528 s each on 4 vCPUs (AMD EPYC).", "r²SCAN+rVV10 relaxation in VASP, 6 runs (97 to 102 atoms): 261 to 987 s each on 16 vCPUs (AMD EPYC, Intel Xeon).", "r²SCAN response to a field in VASP, 4 runs (97 to 102 atoms): 830 to 1,935 s each on 16 vCPUs (AMD EPYC, Intel Xeon).", "r²SCAN+rVV10 force constants in VASP, 4 runs (97 to 102 atoms): 506 to 1,117 s each on 16 vCPUs (AMD EPYC).", "r²SCAN+rVV10 elastic constants in VASP, 5 runs (97 to 102 atoms): 752 to 1,141 s each on 16 vCPUs (AMD EPYC, Intel Xeon).", "HSE06 levels in VASP, 4 runs (97 to 102 atoms): 169 to 264 s each on 16 vCPUs (AMD EPYC, Intel Xeon).", "r²SCAN optical spectrum in VASP, 4 runs (97 to 102 atoms): 566 to 755 s each on 16 vCPUs (AMD EPYC, Intel Xeon).", "melt and quench on the learned potential PET-MAD-S 1.6 (with VASP's single points, to correct its pressure), 4 runs (97 to 102 atoms): 2,963 to 9,723 s each on 4 vCPUs (AMD EPYC, Intel Xeon).", "r²SCAN+rVV10 elastic constants in VASP, with no result: 1,196 s on 16 vCPUs (AMD EPYC)."]}